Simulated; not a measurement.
{"formula": "BaWO4", "space_group": "I4_1/a", "property": "how the gap and the moments change with volume and pressure", "method": {"name": "a calculation under pressure, starting from the crystal as relaxed in BEEF-vdW", "program": "VASP 6.6.1", "run_in": "BEEF-vdW", "as_run": ["VASP calculated the response to pressure, in BEEF-vdW."], "in_general": "The crystal is held at 2% less and more volume, or 1% if its gap is narrow, with its shape and atoms relaxed, in the ground state's own method and magnetic order. The gap is that method's own, and not a hybrid's. No slope counts where the two sides differ widely, as when another band edge or spin state takes over. Our DFT code or VASP gives each cell's forces, stress, moments and levels. Our DFT code relaxes the atoms, and our own scripts do so for VASP, whose stress they correct for its cutoff. They also choose the cells and take differences."}, "values": {"gap's_slope_with_the_logarithm_of_the_volume_in_eV": -0.23, "gap's_slope_with_pressure_in_meV_per_GPa": 4.4, "least_direct_gap's_slope_with_the_logarithm_of_the_volume_in_eV": -0.27, "growth_of_the_moments_for_1%_more_volume_in_%": null, "bulk_modulus_under_hydrostatic_pressure_in_GPa": 51}, "structure": {"origin_choice": 2, "cell": {"a": 5.717, "c": 13.019}, "sites": [["Ba", "4a", 0, 0.25, 0.125], ["W", "4b", 0, 0.25, 0.625], ["O", "16f", 0.1187, 0.0173, 0.7019]], "relaxed_in": "BEEF-vdW", "starting_structure": "a calculated one from the Materials Project"}, "notes_on_the_results": {"notes": ["VASP calculated the response to pressure, in BEEF-vdW.", "Under pressure: with 2% less and more volume (steps of 0.02 in ln V), and the shape and atoms relaxed, the pressure changes by +1.06 and −0.97 GPa, which is a bulk modulus of 50.7 GPa. Each 1% of volume changes a by 0.28% and c by 0.44%.", "The BEEF-vdW gap changes by +2 meV when squeezed and by −7 meV when stretched, so dE/d ln V is −0.23 eV and dE/dP is 4.4 meV per GPa.", "The least direct gap changes by +4 meV when squeezed and by −7 meV when stretched, so its dE/d ln V is −0.27 eV and its dE/dP is 5.4 meV per GPa."]}, "run_times": {"this_calculation": ["The learned potential PET-OMat, finite-difference Hessian to precondition DFT's relaxation, 7 runs (12 atoms): 9 to 11 s each on 4 vCPUs (AMD EPYC), summing to 67 s.", "VASP, BEEF-vdW relaxation in a fixed cell, 7 runs (12 atoms, 200 k-points): from 2.7 min (1 step) to 10 min (4 steps) on 16 vCPUs, summing to 38 min.", "VASP, BEEF-vdW single point with band energies, 3 runs (12 atoms, 4×4×4 k-mesh): from 86 s (bands at 37 k-points) to 2.0 min (bands at 44 k-points) on 16 vCPUs, summing to 5.4 min.", "Together these used 12 vCPU-hours."]}}